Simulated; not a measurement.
{"material": "amorphous SiO₂/largely crystalline HfO₂ with an oxide layer of 75% Ce and 25% Ga", "family": "dipole layers between amorphous silica and largely crystalline hafnia", "design": {"dopant": "Ce", "codopant": "Ga", "share": 25}, "added_cations_1e14_per_cm2": {"Ce": 5.44, "Ga": 1.81}, "method": "Learned potentials made this structure. NEP89 quenched the two films, and PET-MAD relaxed them, and then, with every mass set to 25 u, melted the middle of the stack at 5000 K, held it at 3200 K for 4.5 ps, cooled it to 1400 K in 9 ps and then to 100 K, and relaxed it. r²SCAN at 500 eV (PAW, Γ point, dipole correction) then relaxed it for up to 12 steps, towards 0.12 eV/Å. Atoms tagged 0 stayed where the potentials put them, and those tagged 2 moved as one body. The undoped stacks' and crystalline oxides' values were calculated beforehand in the DFT code, with the same PAW files. A threshold shift is the vacuum step of a blank, which is the same stack with a layer of HfO₂, less this stack's.", "check_against_measurements": "This method missed its check: for six elements, differences between mean shifts were 0.32 V off, where 0.25 was allowed and predicting no change gives 0.44. That supports a large change's direction, and not its size. The other quantities are unchecked. No measured shift was compared for Ce. No measured shift was compared for Ga.", "limits": "There is no silicon channel, gate metal or fixed charge, and the layer was put at the interface by hand. The potentials have no explicit long-range electrostatics. PET-MAD's energies favour large dipoles more than r²SCAN's do, so it probably exaggerates differences between layers. The slab's free faces can set its gap. The melt's height is fixed by an assumed volume for each oxide, which the added thickness mostly repeats.", "note": "This is one small glass. Its step scatters from glass to glass by 0.6 to 1.2 V, depending on the layer, so only the mean of many is a prediction. A state's shares are as the DFT code divides it among the atoms, and another division would give other shares.", "zero_of_the_shifts": "The blank only adds HfO₂ to HfO₂, which should shift nothing, yet its vacuum step lies 0.26 ± 0.05 V from that of the stack with no layer, for an unknown cause. So the zero of these shifts is unsure by about that much, and those from the blank were mostly more negative than the measured ones.", "threshold_shift_of_all_cells_V": {"mean": -0.463, "standard_error": 0.065, "cells": 123, "mean_from_the_stack_with_no_layer": -0.201}, "r2SCAN": {"vacuum_step_hafnia_less_silica_eV": -1.203, "slab_gap_eV": 1.499, "highest_filled_state_shares": {"O": 0.95, "Si": 0.0, "Hf": 0.05, "Ga": 0.0, "Ce": 0.0}, "lowest_empty_state_shares": {"O": 0.04, "Si": 0.0, "Hf": 0.0, "Ga": 0.0, "Ce": 0.96}, "threshold_shift_V": -0.405, "largest_force_left_eV_per_angstrom": 0.119, "dopants": {"Ce": {"effective_coordination_number": 4.5, "oxygen_bond_angstrom": 2.218, "share_of_its_oxygens_on_Si": 0.46, "share_of_its_oxygens_on_Hf": 0.57}, "Ga": {"effective_coordination_number": 3.88, "oxygen_bond_angstrom": 1.845, "share_of_its_oxygens_on_Si": 0.57, "share_of_its_oxygens_on_Hf": 0.14}}, "Si_O_Si_bridges": 40, "oxygens_on_one_Si": 16, "O_O_bonds": 0}, "structure_from_the_learned_potentials": {"cell_angstrom": [10.5, 10.5, 29.0], "elements": "O O O Si O Si O Si O O O Si Si O Si O Si O O Si O O O Si Si O O O Si Si O Si O Si O Si O Si O Si O O Si O Si O O O O Si O O O O O O O O O O Si O Si O Si O O O O O Si O Hf Hf O Hf O O O O O O Hf O Hf Hf O Hf O Hf O O O O O Hf Hf Hf O O Hf O Hf O O O O Hf Hf O O O Hf O O O Hf O O Hf O O O Hf O O O O O O Hf O Hf O O O Hf O O Hf O O Hf O O O O Ga Ce O O O Ga O O O O O O O O Ce Ce Ce Ce Ce O", "tags": "11101001101000111110100100000011100101010110010010110101001111001000111022211212212212111122111211121212112121212212112221222121211121221212122111111111111111111111111", "positions_angstrom": [[2.316, 5.536, 9.726], [7.565, 2.196, 12.167], [4.575, 0.018, 9.733], [3.048, 6.274, 8.444], [5.915, 5.948, 9.937], [3.704, 4.766, 5.979], [3.866, 1.414, 7.489], [3.637, 9.47, 10.585], [6.485, 8.004, 12.651], [5.513, 8.206, 5.364], [3.333, 2.541, 10.922], [8.765, 9.824, 6.297], [5.03, 0.634, 8.306], [2.208, 0.648, 5.54], [5.932, 7.709, 14.159], [4.103, 8.162, 11.371], [5.709, 7.252, 9.032], [7.495, 10.149, 11.497], [8.519, 1.484, 9.802], [8.962, 6.721, 6.488], [10.47, 6.362, 10.188], [8.94, 5.704, 7.768], [10.147, 10.12, 5.452], [0.788, 4.948, 10.036], [7.987, 1.631, 8.283], [7.657, 6.452, 5.517], [0.04, 3.918, 8.925], [5.44, 9.821, 7.414], [5.764, 9.775, 5.807], [8.961, 4.293, 8.564], [2.408, 9.037, 9.633], [7.255, 8.561, 11.345], [1.409, 0.89, 9.896], [3.611, 1.467, 5.889], [2.461, 5.691, 5.376], [6.694, 4.75, 10.707], [8.666, 0.412, 7.486], [10.241, 7.832, 10.844], [1.766, 6.825, 7.622], [1.136, 9.906, 9.184], [6.324, 6.992, 7.561], [8.05, 4.408, 9.884], [4.377, 3.52, 11.723], [6.371, 1.542, 8.356], [6.106, 6.777, 5.956], [9.257, 0.604, 20.037], [8.414, 3.063, 7.634], [5.112, 5.533, 5.553], [8.689, 7.823, 11.306], [1.471, 6.856, 6.014], [6.468, 8.395, 9.905], [10.361, 9.105, 9.796], [4.819, 0.511, 5.212], [5.599, 3.556, 10.64], [8.879, 8.308, 6.893], [7.051, 4.988, 12.272], [3.632, 4.993, 7.599], [3.628, 3.132, 5.566], [0.794, 8.093, 12.077], [3.017, 10.466, 11.738], [1.509, 1.956, 16.16], [9.778, 0.984, 12.031], [1.202, 9.896, 5.959], [1.726, 8.403, 5.479], [8.306, 1.028, 11.345], [1.096, 9.805, 7.563], [4.09, 7.516, 8.642], [7.354, 10.024, 5.48], [1.909, 1.837, 17.755], [0.749, 4.114, 11.407], [2.312, 1.353, 11.218], [10.402, 6.494, 5.746], [4.011, 9.459, 23.354], [9.268, 9.454, 23.366], [5.158, 0.706, 23.788], [5.495, 1.019, 18.257], [1.939, 5.658, 14.227], [0.232, 2.454, 21.969], [3.954, 0.195, 19.278], [5.484, 5.958, 21.969], [5.154, 4.208, 23.783], [8.831, 8.077, 17.051], [4.007, 5.955, 23.353], [8.014, 2.454, 21.783], [0.115, 0.808, 18.511], [1.349, 0.706, 22.251], [1.684, 3.488, 15.64], [3.785, 9.782, 15.675], [1.398, 1.0, 20.094], [2.464, 5.769, 19.506], [0.235, 9.455, 21.971], [8.009, 5.957, 21.782], [7.623, 1.333, 15.226], [7.179, 7.188, 15.086], [7.049, 4.268, 20.09], [1.344, 7.704, 22.247], [5.353, 4.497, 18.403], [8.052, 2.367, 19.736], [9.679, 9.585, 14.565], [2.718, 0.71, 23.727], [8.515, 2.39, 16.625], [10.411, 7.7, 23.781], [7.966, 6.224, 19.651], [5.154, 7.706, 23.784], [9.203, 7.978, 19.747], [10.413, 1.605, 16.304], [7.972, 0.706, 23.744], [0.157, 7.628, 18.311], [4.008, 2.455, 23.356], [6.675, 7.819, 20.147], [2.757, 5.952, 21.764], [4.408, 6.232, 19.257], [1.345, 4.204, 22.249], [2.763, 9.466, 21.766], [5.002, 4.701, 16.445], [5.489, 9.458, 21.974], [2.732, 2.441, 19.546], [1.729, 6.387, 17.673], [2.714, 4.207, 23.722], [9.266, 2.451, 23.366], [0.229, 5.953, 21.966], [1.481, 7.5, 19.987], [7.969, 7.706, 23.739], [6.599, 4.206, 22.265], [10.411, 4.202, 23.784], [1.61, 4.066, 20.165], [2.761, 2.453, 21.765], [4.732, 2.684, 19.285], [2.715, 7.708, 23.716], [0.566, 9.503, 17.919], [7.939, 9.573, 19.544], [2.566, 8.85, 14.204], [9.263, 5.952, 23.365], [6.223, 9.56, 18.271], [7.968, 4.205, 23.739], [8.018, 9.463, 21.783], [8.318, 6.108, 16.445], [10.415, 0.703, 23.786], [3.698, 8.571, 17.224], [6.603, 0.707, 22.268], [10.056, 5.87, 15.62], [5.488, 2.456, 21.975], [6.598, 7.707, 22.266], [4.718, 0.834, 16.489], [3.21, 4.266, 18.21], [1.538, 1.705, 12.604], [2.178, 0.717, 15.335], [10.5, 2.718, 12.335], [4.374, 8.653, 19.262], [9.777, 3.505, 13.799], [6.854, 5.894, 18.006], [6.735, 0.792, 20.111], [0.424, 4.633, 14.661], [3.739, 4.995, 11.977], [8.476, 0.31, 17.686], [7.927, 4.123, 15.834], [9.419, 5.856, 18.336], [4.96, 3.023, 13.167], [4.593, 6.791, 14.223], [5.588, 9.177, 14.855], [6.893, 2.613, 17.978], [2.947, 6.802, 12.647], [3.122, 5.448, 16.141], [7.004, 3.393, 13.739], [0.912, 9.981, 13.537], [7.958, 9.63, 15.806], [9.532, 2.728, 18.496]]}, "structure_after_r2SCAN": {"cell_angstrom": [10.5, 10.5, 29.0], "elements": "O O O Si O Si O Si O O O Si Si O Si O Si O O Si O O O Si Si O O O Si Si O Si O Si O Si O Si O Si O O Si O Si O O O O Si O O O O O O O O O O Si O Si O Si O O O O O Si O Hf Hf O Hf O O O O O O Hf O Hf Hf O Hf O Hf O O O O O Hf Hf Hf O O Hf O Hf O O O O Hf Hf O O O Hf O O O Hf O O Hf O O O Hf O O O O O O Hf O Hf O O O Hf O O Hf O O Hf O O O O Ga Ce O O O Ga O O O O O O O O Ce Ce Ce Ce Ce O", "tags": "11101001101000111110100100000011100101010110010010110101001111001000111022211212212212111122111211121212112121212212112221222121211121221212122111111111111111111111111", "positions_angstrom": [[2.301, 5.561, 9.735], [7.434, 2.211, 12.07], [4.56, 0.054, 9.734], [3.048, 6.274, 8.444], [5.923, 6.005, 9.952], [3.704, 4.766, 5.979], [3.866, 1.414, 7.489], [3.601, 9.541, 10.578], [6.424, 7.984, 12.529], [5.513, 8.206, 5.364], [3.217, 2.6, 10.756], [8.765, 9.824, 6.297], [5.03, 0.634, 8.306], [2.208, 0.648, 5.54], [5.804, 7.75, 14.005], [4.091, 8.246, 11.36], [5.702, 7.277, 9.01], [7.464, 10.156, 11.477], [8.535, 1.487, 9.791], [8.962, 6.721, 6.488], [10.452, 6.395, 10.101], [8.94, 5.704, 7.768], [10.147, 10.12, 5.452], [0.763, 4.977, 10.011], [7.987, 1.631, 8.283], [7.657, 6.452, 5.517], [0.04, 3.918, 8.925], [5.44, 9.821, 7.414], [5.764, 9.775, 5.807], [8.961, 4.293, 8.564], [2.368, 9.059, 9.653], [7.217, 8.577, 11.264], [1.316, 0.898, 9.869], [3.611, 1.467, 5.889], [2.461, 5.691, 5.376], [6.657, 4.756, 10.673], [8.666, 0.412, 7.486], [10.176, 7.845, 10.768], [1.766, 6.825, 7.622], [1.094, 9.912, 9.167], [6.324, 6.992, 7.561], [8.036, 4.41, 9.882], [4.278, 3.536, 11.581], [6.371, 1.542, 8.356], [6.106, 6.777, 5.956], [9.142, 0.742, 19.795], [8.414, 3.063, 7.634], [5.112, 5.533, 5.553], [8.632, 7.807, 11.228], [1.471, 6.856, 6.014], [6.449, 8.463, 9.823], [10.297, 9.122, 9.74], [4.819, 0.511, 5.212], [5.529, 3.596, 10.535], [8.879, 8.308, 6.893], [6.958, 4.98, 12.248], [3.632, 4.993, 7.599], [3.628, 3.132, 5.566], [0.716, 8.123, 11.999], [2.968, 10.551, 11.707], [1.429, 2.052, 15.938], [9.692, 1.035, 12.042], [1.202, 9.896, 5.959], [1.726, 8.403, 5.479], [8.24, 1.052, 11.319], [1.096, 9.805, 7.563], [4.09, 7.516, 8.642], [7.354, 10.024, 5.48], [1.825, 1.958, 17.527], [0.681, 4.214, 11.419], [2.236, 1.409, 11.151], [10.402, 6.494, 5.746], [3.86, 9.613, 23.107], [9.117, 9.608, 23.119], [5.007, 0.86, 23.541], [5.392, 1.156, 18.004], [1.829, 5.766, 14.06], [0.081, 2.608, 21.722], [3.869, 0.29, 19.017], [5.333, 6.112, 21.722], [5.003, 4.363, 23.536], [8.728, 8.17, 16.808], [3.856, 6.11, 23.106], [7.863, 2.608, 21.536], [0.025, 0.917, 18.288], [1.198, 0.86, 22.004], [1.618, 3.578, 15.407], [3.705, 9.886, 15.446], [1.294, 1.137, 19.854], [2.324, 5.918, 19.276], [0.084, 9.61, 21.724], [7.858, 6.112, 21.535], [7.506, 1.445, 15.028], [7.019, 7.238, 14.956], [6.887, 4.408, 19.837], [1.193, 7.859, 22.0], [5.243, 4.62, 18.181], [7.943, 2.508, 19.499], [9.518, 9.631, 14.366], [2.567, 0.865, 23.48], [8.457, 2.491, 16.406], [10.26, 7.854, 23.534], [7.829, 6.372, 19.418], [5.003, 7.86, 23.538], [9.063, 8.12, 19.486], [10.339, 1.686, 16.063], [7.821, 0.86, 23.498], [0.029, 7.758, 18.063], [3.858, 2.61, 23.109], [6.528, 7.972, 19.897], [2.606, 6.107, 21.518], [4.273, 6.374, 19.001], [1.194, 4.358, 22.002], [2.612, 9.621, 21.519], [4.9, 4.748, 16.217], [5.338, 9.613, 21.727], [2.597, 2.605, 19.323], [1.62, 6.536, 17.431], [2.564, 4.361, 23.475], [9.115, 2.606, 23.119], [0.078, 6.107, 21.719], [1.318, 7.629, 19.744], [7.818, 7.861, 23.492], [6.448, 4.361, 22.018], [10.26, 4.357, 23.537], [1.459, 4.222, 19.909], [2.611, 2.608, 21.518], [4.597, 2.803, 19.022], [2.564, 7.862, 23.47], [0.465, 9.621, 17.666], [7.83, 9.72, 19.324], [2.453, 8.904, 14.073], [9.112, 6.106, 23.118], [6.142, 9.699, 17.995], [7.817, 4.359, 23.492], [7.867, 9.618, 21.536], [8.212, 6.181, 16.241], [10.264, 0.857, 23.539], [3.636, 8.67, 16.976], [6.453, 0.861, 22.022], [9.962, 5.985, 15.419], [5.337, 2.61, 21.728], [6.448, 7.861, 22.019], [4.654, 0.949, 16.224], [3.092, 4.422, 17.984], [1.466, 1.782, 12.523], [2.098, 0.801, 15.136], [10.42, 2.772, 12.281], [4.324, 8.767, 19.01], [9.669, 3.539, 13.729], [6.719, 6.035, 17.779], [6.611, 0.94, 19.858], [0.312, 4.734, 14.482], [3.695, 5.013, 11.903], [8.376, 0.426, 17.444], [7.816, 4.216, 15.658], [9.292, 5.968, 18.126], [4.784, 2.943, 13.008], [4.452, 6.854, 14.082], [5.477, 9.251, 14.632], [6.805, 2.725, 17.742], [2.832, 6.845, 12.446], [3.016, 5.543, 15.928], [6.788, 3.362, 13.667], [0.796, 10.038, 13.433], [7.81, 9.717, 15.619], [9.441, 2.834, 18.255]]}, "run_times": ["melt and quench of 2 cells with the learned potential PET-MAD, 64 runs (167 atoms): 2,063 to 5,001 s each on 4 vCPUs (AMD EPYC, Intel Xeon).", "r²SCAN relaxation, 128 runs (167 atoms): 434 to 13,799 s each on 16 vCPUs (AMD EPYC, Intel Xeon).", "HSE06 single point, 4 runs (167 atoms): 563 to 1,136 s each on 16 vCPUs (AMD EPYC, Intel Xeon)."]}